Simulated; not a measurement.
{"formula": "Ca3AlO", "space_group": "Pm-3m", "property": "surface energy and work function", "of": {"face": "(1 1 1)", "terminations": ["Ca3Al, with O at 1.39 Å beneath it as cut", "O, with Ca3Al at 1.39 Å beneath it as cut"]}, "method": {"name": "r²SCAN on a slab", "program": "dft", "known_error": "In our r²SCAN tests on four faces of Fe and Ni, work functions were 0.25 to 1.0 eV too low, and Fe's mean surface energy matched measurement; other magnets' are untested."}, "notes": ["The slab was started in the crystal's magnetic order, and no other was tried at the face.", "The surface stress is rough: in our test on one face of a metal, it went from 0.8 to 1.9 N/m with the mesh and the thickness.", "The cut breaks 14.9 Ca–Al (3.41 Å) and 7.5 Ca–O (2.41 Å) bonds per nm², for the two new faces together.", "The slab's two sides differ, so its energy and stress are their means, and any pair of numbers is in the order of the terminations.", "The slab is bare and stoichiometric. A learned potential (PET-OMat) chose its cut and starting positions, from which r²SCAN relaxed it, with its middle held. A reconstruction may have been missed, and no other thickness was tried.", "The remaining notes are on the crystal's structure and ground state.", "r²SCAN can give a metal moments that are too large, or that the real one lacks, and can choose the wrong order."], "caution": "The crystal's structure or ground state is in some doubt; see the notes after the results.", "structure": {"cell": {"a": 4.822}, "sites": [["Ca", "3c", 0, 0.5, 0.5], ["Al", "1a", 0, 0, 0], ["O", "1b", 0.5, 0.5, 0.5]], "relaxed_in": "r²SCAN", "starting_structure": "a calculated one, made by putting other elements into a structure from the Materials Project or the Crystallography Open Database and relaxing it with the learned potential PET-OMat", "slab": {"atoms": 20, "thickness_A": 11.1, "surface_cell": {"a": 6.82, "b": 6.82, "gamma": 60.0}}}, "values": {"mean_surface_energy_J_per_m2": 1.08, "work_function_eV": [3.63, 3.43], "mean_tensile_surface_stress_averaged_over_directions_N_per_m": -0.6, "outer_atoms_move_out_from_slab_middle_A": [{"Ca": -0.03, "Al": -0.04}, {"O": -0.53}]}, "ground_state": {"method": "r²SCAN", "program": "dft", "energy_above_hull_meV_per_atom": 13, "magnetic_order": "ferromagnetic", "kind_of_order_is_decided_in_this_method": false}, "notes_on_the_results": {"notes": ["Another cut of this face gives 1.06 J/m².", "The remaining notes are on the crystal's structure and ground state.", "The magnetic order is undecided, since a rougher run with opposed spins, which are slight within the atomic spheres, ended near or below parallel spins and wasn't followed up."]}, "run_times": {"this_property": ["The learned potential PET-OMat, first guess at the structure, which DFT may not use (5 atoms): 9 s on 4 vCPUs (AMD EPYC).", "The learned potential PET-OMat, screening and relaxations of candidate slabs, 3 runs (at most 96 atoms): from 28 s (1 face) to 1.8 min (7 faces) on 16 vCPUs (AMD EPYC), summing to 2.8 min.", "r²SCAN relaxation in a fixed cell (15 atoms, 64 k-points, spin-polarised, cell with vacuum, 4 steps): 92 s on 4 vCPUs (Intel Xeon 6975P-C).", "r²SCAN relaxation in a fixed cell, 3 runs (spin-polarised, cell with vacuum): from 37 s (20 atoms, 36 k-points, 5 steps) to 2.3 min (40 atoms, 24 k-points, 4 steps) on 16 vCPUs (AMD EPYC), summing to 4.0 min.", "r²SCAN single point, 5 runs (spin-polarised): from 26 s (5 atoms, 1,536 k-points) to 6.2 min (20 atoms, 96 k-points, cell with vacuum) on 4 vCPUs (AMD EPYC), summing to 12 min.", "r²SCAN single point, 3 runs (spin-polarised): from 28 s (20 atoms, 64 k-points, cell with vacuum) to 2.1 min (40 atoms, 40 k-points, cell with vacuum) on 16 vCPUs, summing to 3.5 min.", "Together these used 3.6 vCPU-hours.", "These runs were for 4 cuts of its faces together."]}}